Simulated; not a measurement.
{"film": "Mo5Si3", "face": "Mo₅Si₃(110)", "precursor": "MoO2Cl2", "co_reactants": ["SiCl4", "H2"], "about": "A calculated cycle of thermal atomic layer deposition (ALD), in growth on one face of the film itself, so it says nothing of nucleation on another material. Its values are calculated, and use a measurement only where they say so. The precursor and the process may never have been tried, and volatility wasn't calculated. * marks an adsorbed species, (g) a gas and (s) a solid. Formulas show which atoms are joined, and no multiple bonds.", "caveat": "In rev-vdW-DF2's tests of this slab with Cl, CO and an adatom, a finer k-mesh than the energies' moved an energy of adsorption by up to 0.01 eV (0.7%), a wider cell (where the site was the same) by 0.010 eV (0.5%), and more held layers by 0.11 eV (5.8%), where the percentages are of those energies' mean size.", "series": ["Thermal ALD on Mo₅Si₃(110) with SiCl4 and then H2, in which the metal's precursor changes", "Thermal ALD on Mo₅Si₃(110) from MoO2Cl2, in which the co-reactant changes", "Thermal ALD from MoO2Cl2 and SiCl4 and then H2, in which the film or its face changes"], "conditions": "MoO2Cl2 at 10 Pa for 2 s, then SiCl4 at 100 Pa for 10 s, then H2 at 100 Pa for 10 s, each followed by 5 s in vacuum.", "method": {"slab": "The slab was cut from the crystal at rev-vdW-DF2's lattice (a = 9.661, c = 4.905 Å), and is 6.8 Å thick, with its lowest 39% of atoms held and Si outermost. In rev-vdW-DF2 it had the lowest surface energy of 18 endings of 3 low-index faces that aren't polar, each in its smallest cell, at chemical potentials midway between those of the film's equilibria with its two neighbouring solids.", "dft": "Plane-wave PAW DFT in our DFT code. Each adsorbed fragment and each step was calculated alone on a slab about 11 to 14 Å wide. Learned potentials proposed poses and paths, and rev-vdW-DF2 gave the structures and the adsorbates' harmonic vibrations. r²SCAN+rVV10, optB88-vdW and RPBE are single points on those. optB88-vdW is close kin to rev-vdW-DF2, so their agreement shows little. RPBE has no dispersion, and can leave a molecule unbound on those structures, which acts as a false barrier to its landing, so its kinetics means little for bulky precursors.", "network": "The steps were listed by rule: the loss of each ligand, the scissions of small fragments, chosen transfers of H and of ligands, and the ways to volatile products. A step outside that list may be faster. A metal complex or silane that any of our cycles doses is taken only in the pose in which it lands, even where a step makes it on the face. Some have a form that is lower by 0.2 to about 2 eV, so such a step can be far too slow.", "rates": "Harmonic transition-state theory, on the adsorbates' own modes less a saddle's lowest, with those under 50 cm⁻¹ raised to that, and ideal gases with their full entropy. There's no tunnelling, and equivalent paths count once. Diffusion and a molecule's landing in its adsorbed state are assumed to have no barrier. An atom joins or leaves a solid, with no barrier, as a bare adatom. On a flat face a lone one usually lies well above the solid, so the last ligand may leave more easily at a real step or island. A metal atom can also do so with one of the face's O, as at a kink, and in a further run with one halogen. Either can give etching, which may or may not be real. Where DFT's layers of a compound film's own elements, or of Al or Zn, gather into islands, atoms also pass straight between those and the solids, which can speed etching as well as growth, though a step's values are a lone adatom's. Other atoms first have to leave theirs.", "simulation": "Our own mean-field rate equations, with 15 sites a nm² and nothing fitted to measurements, ran from the clean face for up to 100 cycles. Residues can go on building up for thousands, so even a growth that isn't marked as still changing may later fall, or stop. By-products never return, one with a metal, Si or B but no C or H leaves no faster than its vapour pressure in that functional allows (where it isn't also a reactant, and the calculated solids and 100 Pa of O2 can make it up; RPBE's is often many powers of ten above the others', and can give false etching), and the face keeps its structure. In a cycle, residues stay on top and block the face, and a solid that their chemical potentials favour is only noted. The precursor was also run by itself, on the steps that all its cycles on this face share, and once more with its metal's carbides, nitrides, oxides and phosphides free to grow and one atomic layer of the film within reach. Any carbon of its own can also become graphite, with no barrier, in a third such run, and in no other. In those three its own O, and its N except on a nitride, are crowded as its other fragments are. No other solid has a surface of its own, so the model can miss the growth of an oxide that ends a real window. The cycles ended sooner only where they repeated exactly, or were very slow to integrate. Any others are marked as still changing if their deposit varied by over 5% plus 0.005 atoms a nm² in the last 30, unless they swing. A swing's mean can depend on the time steps. The metal and each calculated compound of the film's two elements can grow, with no barrier to nucleation or to mixing, though a bare metal atom reaches a compound only through its pure solid, and one atomic layer of the earlier film can react in each cycle, or in the whole of a reactant's run by itself. Many windows rest on that depth. Si or B that nothing takes up stays adsorbed, so its dose limits itself by assumption. Bare foreign adatoms that are under 1e-20 a site name no solid, unless the face also holds islands of them, or bare carbon chains.", "crowding": "A fragment's binding weakens as in DFT's layers of it, or of one with the same two or more atoms other than H, and steeply beyond the densest, which a small cell can make too sharp for a large ligand. Any other, and NH3, is raised by the layer's spreading pressure times its van der Waals footprint, and if it's volatile by at most its binding. Any attraction in DFT's layers is left out, unless single atoms gather into islands. A gas with a calculated vapour pressure counts as volatile above 1e-4 Pa, a sharp switch that can itself start or stop the growth. Only this cycle's own layers lend their curves, so another cycle on this face may crowd the same fragment differently. A molecule that may lie on top of the layer takes almost no room, so one that evaporates slowly can pile up past a layer. A metal complex's saddle is raised as its reactants are, and any other by the mean of its two sides. There are no hydrogen bonds between unlike species, so NH3 and H2O are hindered too much. In 5678 of our rev-vdW-DF2 calculations of a fragment or a saddle in a layer of another, made after this rule was chosen, the mean rise was 0.52 eV, and 0.80 eV by this rule, whose mean error was 0.50 eV (77% of the rises' mean size). 40% of those layers were of O, CO, Cl or F, and 75% on pure metals. A full layer can jam, since a step's products need their whole size in it, which can give a false lack of growth. Growth can be very sensitive to those sizes: making one residue 7% smaller cut one cycle's a hundredfold, and giving fragments that differ only in H their own sizes, in place of one, moved some onsets by over 200 K, in several functionals alike. The model also assumes that H crowds only H, that bare metal atoms crowd only each other, that a co-reactant's own O, N, halogen, Si, B, Al or Zn species crowd only each other (but for O beside a halide or oxide precursor), and that all the rest crowd each other. In DFT's layers those groups do crowd each other. The assumption stands in for a real layer's defects and for reactions on top of it, so the groups' amounts can add up to more than a real face holds. One further run has a single group."}, "checks_against_measurements": ["This model missed our pass mark against published processes (70% of each outcome right, and temperatures within 50 K, better than guessing their median and 75% in order). So did an earlier version, whose cases guided its changes. It ran at its own doses, on flat faces, and is fitted to no case, but wasn't built blind to any. Growth counted, self-limited or not, at any temperature that the paper tried, unless one foreign solid stayed favoured. The figures are rev-vdW-DF2's. Its new cases are too few for a pass. Of 6 processes that grew the metal, it grew it in 3, but all of those are just old cases with one more dose. In 6 that grew an oxide or a nitride, it grew no metal, but nothing else either. For 7 precursors, its temperatures of decomposition were a mean 219 K from the published ones (42% of the absolute temperature; +162 K with its sign), or 120 K (23%; +40 K) if their carbon can become graphite, against 85 K for guessing their median. Many of the published ones are only upper bounds, and one is disputed. On the old cases, which are no test of the changes, it grew the metal in 19 of the 24 that did (RPBE in 4, and rev-vdW-DF2 in 2 if every adsorbate crowds every other), and wrongly in 3 of the 11 that didn't. It was off by 78 K (16%; +58 K) in 18 lowest reported temperatures of growth, against 47 K for guessing, and by 267 K (50%; +255 K) in 8 of decomposition, or 126 K (24%; +37 K) with graphite, against 86 K. Temperatures outside 50 to 650 °C count as those ends, and without graphite 9 of the 15 precursors didn't decompose below 650 °C. Most of the processes that grew the metal burn the ligands of Ru, Rh or Ir, and none confirms the model's growth from a chloride, or of a silicide or an aluminide.", "The model also missed our pass mark on published processes for Co, Cu, Ni, Pt, W and four nitrides, with no silicide or aluminide among them. They were listed beforehand, but the model was then changed after runs on closely related cycles, and a few weren't calculated. In rev-vdW-DF2 it grew the metal in 13 of 15 that did (7 if every adsorbate crowds every other, and 4 in RPBE), though two of those were only a Cu precursor's own decomposition. The count stayed at 13 until more of nitrogen's steps were added, which made it 14, but that came after these results had been seen, so the gain is no test. It grew the metal in just 2 of 12 more that had been set aside as poorer tests. It grew a conducting nitride in 2 of 10 that did, and only from 450 °C. Of 28 that gave an oxide, another nitride or nothing, it wrongly grew the conductor in 11 (4 with that crowding), and nothing in 14. With O₂ or O₃ as the only co-reactant, all 12 processes of Co, Cu, Ni and W really gave oxides, but it gave the metal in 7. It was off by a mean 122 K (23% of the absolute temperature; +89 K with its sign) in 11 lowest reported temperatures of growth, most of all on the nitrides, against 79 K for guessing their median. In 11 temperatures of decomposition, many only bounds and none on Cu or Ni, it was off by 264 K (51%; +264 K), or 135 K (26%; +84 K) with graphite, against 66 K. Those figures count as 650 °C the 2 that didn't grow below that, and the 7 that didn't decompose (1 with graphite).", "Against the tabulated enthalpies of 26 whole reactions of 12 precursors (halides, carbonyls and RuO₄), for each molecule of precursor, the mean absolute error was 1.57 eV (47% of the mean size) in rev-vdW-DF2, 1.59 (47%) in r²SCAN+rVV10, 1.94 (57%) in optB88-vdW and 1.76 (52%) in RPBE. Every one was too far uphill in every method, so the methods' spread doesn't show this error. VASP repeated three of them in all but RPBE, and was a further 0.05 to 0.36 eV uphill (2% to 13% of the error). In rev-vdW-DF2, 93 differences between them of over 0.3 eV (5.1 on average) were 15% off, and 95% had the right sign. So rev-vdW-DF2 missed our pass mark (0.5 eV and 15%). For 3 that burn two precursors' ligands, the mean absolute error was 5.53 eV (8.9% of the mean size) in rev-vdW-DF2, 4.46 (7.1%) in r²SCAN+rVV10, 5.67 (9.1%) in optB88-vdW and 4.88 (7.8%) in RPBE. So rev-vdW-DF2 missed our pass mark (the same).", "Against 15 barriers of small molecules on Ru, Rh, Ir and NiAl, derived from measurements (three are those of functionals that match molecular beams, one of them RPBE), the mean absolute error was 0.41 eV (46% of the mean size) in rev-vdW-DF2, 0.50 (55%) in r²SCAN+rVV10, 0.35 (39%) in optB88-vdW and 0.16 (18%) in RPBE. On average rev-vdW-DF2 put the 7 from the gas 0.56 eV (77%) too low, the 5 splittings on the surface 0.29 eV (31%) too low and the 3 recombinations 0.28 eV (22%) too high. In rev-vdW-DF2, 29 differences between them of over 0.2 eV (0.87 on average) were 58% off, and 86% had the right sign. So rev-vdW-DF2 missed our pass mark (0.2 eV and 25%, with differences under 50% off and 85% right in sign). RPBE met it. Trends between faces are barely tested. No measured case had a halogen, a precursor or a large ligand, or was on Mo or a silicide.", "Against 9 binding energies of H, O and small molecules on Ru, Rh and Ir, derived from measurements, the mean absolute error was 0.33 eV (29% of the mean size) in rev-vdW-DF2, 0.49 (43%) in r²SCAN+rVV10, 0.33 (29%) in optB88-vdW and 0.29 (25%) in RPBE. In rev-vdW-DF2, all of them were too strong. RPBE's error is mostly that of NH₃ and two alkanes, which it binds too weakly or not at all. In rev-vdW-DF2, 7 differences between them of over 0.2 eV (0.61 on average) were 25% off, and 100% had the right sign. So rev-vdW-DF2 missed our pass mark (0.2 eV and 25%, with differences under 50% off and 85% right in sign). Trends between faces are barely tested. No measured case had a halogen, a precursor or a large ligand, or was on Mo or a compound."], "this_network": {"fragments": 48, "steps": {"with a saddle": 69, "with no saddle on their lowest proposed path": 2, "with an estimated top": 6, "dropped, since a fragment of theirs falls apart by itself": 1}, "layers": 9}, "how_steps_are_given": "Each functional's list is the reaction energy and the barrier (electronic, in eV), and log10 of the rate constant per second at 200, 300 and 400 °C. All are for the bare face, and count from reactants that lie apart, so crowding changes them. A rate is the constant times each reactant's coverage, and a landing's is for one site at its dose's pressure. The bonds and the prefactor are rev-vdW-DF2's, and the prefactor goes with the electronic barrier at 300 °C. The lists of fastest steps rank only scissions, chosen transfers and desorption, and not additions or most other reverse steps, which may be faster.", "cycle": {"simulation": "rev-vdW-DF2's at 400 °C", "outcome": "no growth of Mo5Si3, with solid SiO2 favoured", "route": "A closed route for one unit of film, which doesn't run at any useful rate. It's pieced together from the commonest steps in any of that simulation's cycles, with a preference for taking up a co-reactant and for ordinary by-products.", "net": {"reaction": "5 MoO2Cl2(g) + 3 SiCl4(g) + 21 H2(g) → Mo5Si3(s) + 22 HCl(g) + 10 H2O(g)", "electronic energy, and free energy at 200, 300 and 400 °C with each gas at 1 bar, in eV": {"rev-vdW-DF2": [8.35, 7.07, 6.41, 5.8], "r²SCAN+rVV10": [7.73, 6.45, 5.8, 5.18], "optB88-vdW": [10.99, 9.71, 9.06, 8.44], "RPBE": [8.89, 7.61, 6.96, 6.34]}, "agreement": "The functionals agree on the sign at 300 °C, where they differ by up to 3.26 eV, or 46% of its mean size.", "by_other_methods": {"about": "Enthalpy at 298 K, partly from measurement. The gases and the solid's free atoms are in each method, in Gaussians, with rev-vdW-DF2's vibrations. The atoms condense by their elements' measured enthalpies of sublimation (CRC Handbook, 2000), and a compound forms from its elements in rev-vdW-DF2. It has no spin–orbit coupling, whose lowering of a heavy atom would put deposition further downhill. No rate or simulation uses it. Against the tabulated enthalpies of 12 reductions of gaseous halides and oxides by H₂, the mean absolute error was 0.46 eV (20% of the mean size) in ωB97M-V, 0.55 (23%) in ωB97M(2) and 0.35 (15%) in CCSD(T). So ωB97M-V missed our pass mark (0.5 eV and 15%). On the 26 reactions by which the slabs' methods were checked, the mean absolute error was 0.72 eV (21% of the mean size) in ωB97M-V, 0.85 (25%) in ωB97M(2) and 0.32 (9.4%) in CCSD(T). On the 3 that burn ligands, the mean absolute error was 1.68 eV (2.7% of the mean size) in ωB97M-V, 1.68 (2.7%) in ωB97M(2) and 0.32 (2.1%) in CCSD(T) (on the 1 that gave a value). No scored case had Rh or Ir.", "enthalpy_at_25_°C_eV": {"CCSD(T)": 2.03, "ωB97M-V": 0.02, "ωB97M(2)": 4.75}}}, "doses": [{"dose": "MoO2Cl2", "sum": "5 Mo5Si3(s) + 5 MoO2Cl2(g) → 10 Mo3Si(s) + 5 SiCl2* + 10 O*", "steps": [{"step": "MoO2Cl2(g) → MoO2Cl2*", "times": "5", "rev-vdW-DF2": [-2.66, 0.0, 3.8, 3.7, 3.7], "r²SCAN+rVV10": [-3.02, 0.0, 3.8, 3.7, 3.7], "optB88-vdW": [-2.56, 0.0, 3.8, 3.7, 3.7], "RPBE": [-0.7, 0.0, 3.8, 3.3, 2.5]}, {"step": "MoO2Cl2* → MoO2Cl* + Cl*, with no saddle by assumption", "times": "5", "note": "Many starts of MoO2Cl2* fell apart as they relaxed on the learned potential PET-MAD, so the simulation lets it split and rejoin with no saddle, beside any path that has one. DFT didn't test that.", "reaction_energy_eV": {"rev-vdW-DF2": -0.79, "r²SCAN+rVV10": -0.76, "optB88-vdW": -0.82, "RPBE": -0.85}}, {"step": "MoO2Cl* → MoOCl* + O*", "times": "5", "rev-vdW-DF2": [-0.35, 0.42, 9.6, 10.4, 10.9], "r²SCAN+rVV10": [-0.39, 0.48, 8.9, 9.8, 10.4], "optB88-vdW": [-0.36, 0.37, 10.1, 10.8, 11.2], "RPBE": [-0.32, 0.12, 12.7, 12.9, 13.1], "bonds_at_the_saddle": "Mo–O 2.73 Å", "log10_prefactor": 14.0}, {"step": "MoOCl* → MoO* + Cl*", "times": "5", "note": "Its lowest proposed path only rose, with no saddle, so the barrier is a lower bound for that path.", "rev-vdW-DF2": [0.12, 0.19, 10.5, 10.9, 11.1], "r²SCAN+rVV10": [0.19, 0.21, 10.4, 10.7, 11.0], "optB88-vdW": [0.1, 0.17, 10.7, 11.0, 11.3], "RPBE": [-0.26, 0.14, 11.1, 11.3, 11.5], "log10_prefactor": 12.6}, {"step": "MoO* → Mo(s) + O*, as at a kink, with no saddle by assumption", "times": "5", "reaction_energy_eV": {"rev-vdW-DF2": -1.42, "r²SCAN+rVV10": -1.5, "optB88-vdW": -1.4, "RPBE": -0.92}}, {"step": "3/4 Mo5Si3(s) → 5/4 Mo3Si(s) + Si*", "times": "20/3", "reaction_energy_eV": {"rev-vdW-DF2": 0.93, "r²SCAN+rVV10": 1.01, "optB88-vdW": 0.9, "RPBE": 0.94}}, {"step": "3 Mo(s) + Si* → Mo3Si(s)", "times": "5/3", "reaction_energy_eV": {"rev-vdW-DF2": -1.43, "r²SCAN+rVV10": -1.61, "optB88-vdW": -1.33, "RPBE": -1.43}}, {"step": "Cl* + Si* → SiCl*", "times": "5", "rev-vdW-DF2": [0.14, 1.08, 1.7, 3.7, 5.1], "r²SCAN+rVV10": [0.13, 1.22, 0.1, 2.4, 4.0], "optB88-vdW": [0.09, 1.03, 2.2, 4.1, 5.4], "RPBE": [-0.01, 0.91, 3.4, 5.1, 6.3], "bonds_at_the_saddle": "Si–Cl 2.17 Å", "log10_prefactor": 13.1}, {"step": "SiCl* + Cl* → SiCl2*", "times": "5", "rev-vdW-DF2": [0.33, 1.11, 1.0, 3.1, 4.5], "r²SCAN+rVV10": [0.36, 1.24, -0.3, 1.9, 3.6], "optB88-vdW": [0.3, 1.1, 1.1, 3.2, 4.6], "RPBE": [0.22, 1.1, 1.1, 3.1, 4.6], "bonds_at_the_saddle": "Si–Cl 3.04 Å", "log10_prefactor": 12.8}]}, {"dose": "SiCl4", "sum": "9/4 Mo5Si3(s) + 3 SiCl4(g) → 15/4 Mo3Si(s) + 6 SiCl2*", "steps": [{"step": "SiCl4(g) → SiCl4*", "times": "3", "rev-vdW-DF2": [-0.4, 0.0, 4.8, 4.8, 4.7], "r²SCAN+rVV10": [-0.43, 0.0, 4.8, 4.8, 4.7], "optB88-vdW": [-0.51, 0.0, 4.8, 4.8, 4.7], "RPBE": [0.22, 0.22, -0.9, -0.2, 0.3]}, {"step": "SiCl4* → SiCl3* + Cl*", "times": "3", "rev-vdW-DF2": [-1.62, 0.53, 6.7, 7.7, 8.4], "r²SCAN+rVV10": [-1.55, 0.66, 5.3, 6.6, 7.4], "optB88-vdW": [-1.54, 0.58, 6.2, 7.2, 8.0], "RPBE": [-0.87, 0.86, 3.2, 4.8, 5.9], "bonds_at_the_saddle": "Si–Cl 2.23 Å", "log10_prefactor": 12.3}, {"step": "SiCl3* → SiCl2* + Cl*", "times": "3", "rev-vdW-DF2": [-0.82, 0.31, 9.6, 10.2, 10.6], "r²SCAN+rVV10": [-0.86, 0.33, 9.4, 10.0, 10.5], "optB88-vdW": [-0.83, 0.32, 9.5, 10.1, 10.5], "RPBE": [-0.8, 0.19, 10.9, 11.2, 11.5], "bonds_at_the_saddle": "Si–Cl 2.43 Å", "log10_prefactor": 12.9}, {"step": "3/4 Mo5Si3(s) → 5/4 Mo3Si(s) + Si*", "times": "3", "values": "as above"}, {"step": "Cl* + Si* → SiCl*", "times": "3", "values": "as above"}, {"step": "SiCl* + Cl* → SiCl2*", "times": "3", "values": "as above"}]}, {"dose": "H2", "sum": "55/4 Mo3Si(s) + 11 SiCl2* + 21 H2(g) + 10 O* → 33/4 Mo5Si3(s) + 22 HCl(g) + 10 H2O(g)", "steps": [{"step": "H2(g) → H2*", "times": "21", "rev-vdW-DF2": [-0.06, 0.0, 5.8, 5.7, 5.7], "r²SCAN+rVV10": [-0.05, 0.0, 5.8, 5.7, 5.7], "optB88-vdW": [-0.07, 0.0, 5.8, 5.7, 5.7], "RPBE": [0.01, 0.01, 5.8, 5.7, 5.7]}, {"step": "H2* → 2 H*", "times": "21", "note": "Its top is the highest of several saddles.", "rev-vdW-DF2": [-1.01, 0.17, 9.3, 9.6, 9.8], "r²SCAN+rVV10": [-1.17, 0.12, 9.8, 10.1, 10.2], "optB88-vdW": [-0.96, 0.18, 9.2, 9.5, 9.8], "RPBE": [-0.86, 0.25, 8.5, 8.9, 9.2], "bonds_at_the_saddle": "H–H 0.76 Å", "log10_prefactor": 11.1}, {"step": "H* + O* → OH*", "times": "20", "rev-vdW-DF2": [0.72, 1.67, -4.2, -1.1, 1.0], "r²SCAN+rVV10": [0.75, 1.8, -5.5, -2.3, 0.1], "optB88-vdW": [0.72, 1.7, -4.5, -1.4, 0.8], "RPBE": [0.58, 1.67, -4.1, -1.1, 1.0], "bonds_at_the_saddle": "O–H 1.36 Å", "log10_prefactor": 13.6}, {"step": "SiCl2* + OH* → SiCl2OH*", "times": "11", "rev-vdW-DF2": [-0.04, 0.52, 7.5, 8.5, 9.1], "r²SCAN+rVV10": [-0.08, 0.55, 7.2, 8.3, 9.0], "optB88-vdW": [-0.04, 0.54, 7.3, 8.3, 9.0], "RPBE": [0.0, 0.43, 8.4, 9.2, 9.8], "bonds_at_the_saddle": "O–Si 2.45 Å", "log10_prefactor": 13.1}, {"step": "SiCl2OH* → SiClOH* + Cl*", "times": "11", "rev-vdW-DF2": [-0.48, 0.51, 7.7, 8.7, 9.4], "r²SCAN+rVV10": [-0.46, 0.58, 7.0, 8.1, 8.8], "optB88-vdW": [-0.46, 0.53, 7.5, 8.5, 9.2], "RPBE": [-0.49, 0.36, 9.3, 10.0, 10.5], "bonds_at_the_saddle": "Si–Cl 2.34 Å", "log10_prefactor": 13.2}, {"step": "SiClOH* → SiOH* + Cl*", "times": "11", "rev-vdW-DF2": [-0.33, 0.73, 4.7, 6.1, 7.1], "r²SCAN+rVV10": [-0.34, 0.84, 3.6, 5.2, 6.3], "optB88-vdW": [-0.29, 0.76, 4.4, 5.8, 6.8], "RPBE": [-0.18, 0.88, 3.2, 4.8, 5.9], "bonds_at_the_saddle": "Si–Cl 2.96 Å", "log10_prefactor": 12.6}, {"step": "SiOH* → OH* + Si*", "times": "11", "rev-vdW-DF2": [0.37, 1.06, 1.5, 3.5, 4.8], "r²SCAN+rVV10": [0.38, 1.2, 0.0, 2.2, 3.8], "optB88-vdW": [0.41, 1.05, 1.6, 3.5, 4.9], "RPBE": [0.47, 1.15, 0.5, 2.6, 4.1], "bonds_at_the_saddle": "O–Si 2.71 Å", "log10_prefactor": 12.7}, {"step": "5/4 Mo3Si(s) + Si* → 3/4 Mo5Si3(s)", "times": "11", "reaction_energy_eV": {"rev-vdW-DF2": -0.93, "r²SCAN+rVV10": -1.01, "optB88-vdW": -0.9, "RPBE": -0.94}}, {"step": "Cl* + H* → HCl*", "times": "22", "rev-vdW-DF2": [1.91, 1.99, -6.9, -3.3, -0.7], "r²SCAN+rVV10": [2.05, 2.12, -8.4, -4.5, -1.8], "optB88-vdW": [1.91, 2.0, -7.1, -3.5, -0.9], "RPBE": [1.59, 1.82, -5.1, -1.8, 0.5], "bonds_at_the_saddle": "Cl–H 1.41 Å", "log10_prefactor": 14.2}, {"step": "HCl* → HCl(g)", "times": "22", "rev-vdW-DF2": [0.24, 0.24, 11.7, 12.0, 12.2], "r²SCAN+rVV10": [0.24, 0.24, 11.7, 12.0, 12.2], "optB88-vdW": [0.28, 0.28, 11.3, 11.7, 11.9], "RPBE": [-0.02, 0.0, 13.0, 13.1, 13.1], "log10_prefactor": 14.1}, {"step": "2 OH* → H2O* + O*", "times": "10", "rev-vdW-DF2": [0.36, 0.79, 5.6, 6.8, 7.7], "r²SCAN+rVV10": [0.39, 0.87, 4.7, 6.1, 7.1], "optB88-vdW": [0.4, 0.86, 4.8, 6.2, 7.2], "RPBE": [0.38, 0.88, 4.6, 6.1, 7.0], "bonds_at_the_saddle": "O–H 1.22 Å, H–O 1.26 Å", "log10_prefactor": 13.8}, {"step": "H2O* → H2O(g)", "times": "10", "rev-vdW-DF2": [0.46, 0.46, 11.1, 11.7, 12.2], "r²SCAN+rVV10": [0.55, 0.55, 10.1, 10.9, 11.5], "optB88-vdW": [0.47, 0.47, 11.0, 11.7, 12.1], "RPBE": [0.05, 0.05, 13.0, 13.1, 13.1], "log10_prefactor": 15.8}]}]}, "competing_reactions": {"fastest_steps_of_each_reactant_and_ligand": {"MoO2Cl2*": [{"step": "MoO2Cl2* → MoO2Cl* + Cl*, with no saddle by assumption", "values": "as above"}, {"step": "MoO2Cl2* → MoOCl2* + O*", "rev-vdW-DF2": [-1.0, 0.25, 10.5, 10.9, 11.2], "r²SCAN+rVV10": [-1.06, 0.26, 10.3, 10.8, 11.1], "optB88-vdW": [-1.01, 0.18, 11.1, 11.5, 11.7], "RPBE": [-1.0, 0.02, 12.9, 12.9, 12.9], "bonds_at_the_saddle": "Mo–O 2.71 Å", "log10_prefactor": 13.1}, {"step": "MoO2Cl2* + Si* → MoO2Cl* + SiCl*", "rev-vdW-DF2": [-0.64, 0.53, 8.5, 9.5, 10.1], "r²SCAN+rVV10": [-0.62, 0.66, 7.0, 8.3, 9.1], "optB88-vdW": [-0.73, 0.4, 9.9, 10.6, 11.1], "RPBE": [-0.87, 0.12, 12.8, 13.1, 13.1], "bonds_at_the_saddle": "Mo–Cl 4.17 Å, Cl–Si 2.16 Å", "log10_prefactor": 14.1}, {"step": "MoO2Cl2* → MoO2Cl2(g)", "rev-vdW-DF2": [2.66, 2.66, -8.5, -3.7, -0.4], "r²SCAN+rVV10": [3.02, 3.02, -12.3, -6.9, -3.1], "optB88-vdW": [2.56, 2.56, -7.5, -2.9, 0.3], "RPBE": [0.7, 0.7, 12.4, 13.1, 13.1], "log10_prefactor": 19.7}], "SiCl4*": [{"step": "SiCl4* → SiCl4(g)", "rev-vdW-DF2": [0.4, 0.4, 12.0, 12.6, 12.9], "r²SCAN+rVV10": [0.43, 0.43, 11.8, 12.3, 12.7], "optB88-vdW": [0.51, 0.51, 10.8, 11.6, 12.1], "RPBE": [-0.22, 0.0, 13.0, 13.1, 13.1], "log10_prefactor": 16.1}, {"step": "SiCl4* → SiCl3* + Cl*", "values": "as above"}], "H2*": [{"step": "H2* → H2(g)", "rev-vdW-DF2": [0.06, 0.06, 11.4, 11.4, 11.3], "r²SCAN+rVV10": [0.05, 0.05, 11.5, 11.4, 11.4], "optB88-vdW": [0.07, 0.07, 11.3, 11.2, 11.2], "RPBE": [-0.01, 0.0, 12.2, 12.0, 11.8], "log10_prefactor": 11.9}, {"step": "H2* → 2 H*", "values": "as above"}, {"step": "H2* + O* → OH* + H*", "note": "Its top is the highest of several saddles.", "rev-vdW-DF2": [-0.3, 0.9, 0.1, 1.7, 2.8], "r²SCAN+rVV10": [-0.42, 0.84, 0.8, 2.2, 3.2], "optB88-vdW": [-0.24, 0.99, -0.8, 0.9, 2.1], "RPBE": [-0.28, 1.06, -1.6, 0.3, 1.6], "bonds_at_the_saddle": "H–H 1.13 Å, H–O 1.17 Å", "log10_prefactor": 9.6}]}, "the_precursor_alone": {"about": "One dose and purge of the precursor on the clean face at 400 °C, in rev-vdW-DF2's simulation.", "gases_given_off_less_taken_up_per_nm2": {"MoO2Cl2(g)": -15, "MoOCl3(g)": 9.7, "MoCl4(g)": 0.076, "SiCl2(g)": 0.02, "MoOCl2(g)": 0.018}, "left_on_each_nm2": {"O*": 20, "SiCl2*": 0.14}, "one_of_its_routes": "1/12 Mo5Si3(s) + MoO2Cl2(g) → 1/4 Mo3Si(s) + 2/3 MoOCl3(g) + 4/3 O*", "steps": [{"step": "MoO2Cl2(g) → MoO2Cl2*", "values": "as above"}, {"step": "MoO2Cl2* → MoOCl2* + O*", "times": "2/3", "values": "as above"}, {"step": "MoO2Cl2* → MoO2Cl* + Cl*, with no saddle by assumption", "times": "1/3", "values": "as above"}, {"step": "MoO2Cl* → MoOCl* + O*", "times": "1/3", "values": "as above"}, {"step": "MoOCl* → MoO* + Cl*", "times": "1/3", "values": "as above"}, {"step": "MoOCl2* + Cl* → MoOCl3*", "times": "2/3", "rev-vdW-DF2": [0.74, 0.92, 3.3, 5.0, 6.2], "r²SCAN+rVV10": [0.8, 0.99, 2.6, 4.4, 5.7], "optB88-vdW": [0.72, 0.89, 3.7, 5.3, 6.5], "RPBE": [0.57, 0.72, 5.5, 6.8, 7.7], "bonds_at_the_saddle": "Mo–Cl 3.33 Å", "log10_prefactor": 13.1}, {"step": "MoOCl3* → MoOCl3(g)", "times": "2/3", "rev-vdW-DF2": [3.43, 3.43, -16.0, -9.8, -5.5], "r²SCAN+rVV10": [3.58, 3.58, -17.6, -11.2, -6.6], "optB88-vdW": [3.34, 3.34, -15.0, -9.0, -4.8], "RPBE": [1.63, 1.63, 3.2, 6.0, 8.0], "log10_prefactor": 20.3}, {"step": "MoO* → Mo(s) + O*, as at a kink, with no saddle by assumption", "times": "1/3", "values": "as above"}, {"step": "3/4 Mo5Si3(s) → 5/4 Mo3Si(s) + Si*", "times": "1/5", "values": "as above"}, {"step": "5/3 Mo(s) + Si* → 1/3 Mo5Si3(s)", "times": "1/5", "reaction_energy_eV": {"rev-vdW-DF2": -1.21, "r²SCAN+rVV10": -1.34, "optB88-vdW": -1.14, "RPBE": -1.21}}]}, "by_thermodynamics": {"about": "Each reactant's most favourable overall reaction by itself or with the film, whatever its rate, among the calculated solids and this network's gases, by rev-vdW-DF2's free energy at 300 °C.", "MoO2Cl2": {"reaction": "11/8 Mo5Si3(s) + MoO2Cl2(g) → 21/8 Mo3Si(s) + SiO2(s) + 1/2 SiCl4(g)", "electronic energy, and free energy at 200, 300 and 400 °C with each gas at 1 bar, in eV": {"rev-vdW-DF2": [-3.89, -3.12, -2.97, -2.83], "r²SCAN+rVV10": [-4.5, -3.73, -3.59, -3.44], "optB88-vdW": [-4.11, -3.34, -3.2, -3.05], "RPBE": [-2.76, -2.0, -1.85, -1.71]}, "agreement": "The functionals agree on the sign at 300 °C, where they differ by up to 1.74 eV, or 60% of its mean size."}, "SiCl4": "none", "H2": "none"}, "decomposition_in_the_gas": {"method": "Single points in Gaussian bases in our DFT code, on PBE0-D3(BJ) structures, for the single steps that a search with the learned potential OrbMol-v2 found likeliest. Saddles have transition-state theory's rates, and bonds that break without one a ceiling, from rejoining at every collision. The rates are for 10 Pa of the vapour in 100 Pa of N2, and are forward ones alone, so less is lost where the products rejoin. Surfaces, chains and routes of several steps aren't counted, and can be far faster. Against 5 measured rates of silanes' and aluminium alkyls' eliminations at high pressure, the rates were off by a mean factor of 18.1 in ωB97M-V, 19.8 in PBE0-D3(BJ) and 86.0 in r²SCAN-D4. As free-energy barriers, in ωB97M-V, 8 differences between them of over 0.2 eV (0.68 on average) were 29% off, and 100% had the right sign. So ωB97M-V missed our pass mark (tenfold, with differences under 50% off and 85% right in sign). No transition metal's rate was checked, nor the slowing at low pressure. These rates aren't in the simulation.", "MoO2Cl2": {"fastest_at_400_°C": "MoO2Cl2 → MoO2Cl + Cl", "log10 of a ceiling on the calculated channels' forward rate per second at 200, 300 and 400 °C": {"ωB97M-V": [-27.8, -20.4, -15.4], "PBE0-D3(BJ)": [-28.8, -21.3, -16.1], "r²SCAN-D4": [-30.6, -22.7, -17.2], "ωB97M(2)": [-29.0, -21.4, -16.2], "CCSD(T)": [-27.8, -20.5, -15.4]}}, "SiCl4": {"fastest_at_400_°C": "SiCl4 → SiCl3 + Cl", "log10 of a ceiling on the calculated channels' forward rate per second at 200, 300 and 400 °C": {"ωB97M-V": [-33.7, -25.2, -19.3], "PBE0-D3(BJ)": [-31.8, -23.6, -18.0], "r²SCAN-D4": [-31.6, -23.5, -17.9], "ωB97M(2)": [-33.3, -24.9, -19.1], "CCSD(T)": [-32.7, -24.4, -18.6]}}, "H2": {"fastest_at_400_°C": "H2 → 2 H", "log10 of a ceiling on the calculated channels' forward rate per second at 200, 300 and 400 °C": {"ωB97M-V": [-39.8, -31.6, -25.8], "PBE0-D3(BJ)": [-38.0, -30.1, -24.5], "r²SCAN-D4": [-39.4, -31.3, -25.6], "ωB97M(2)": [-39.8, -31.6, -25.8], "CCSD(T)": [-40.2, -31.9, -26.1]}}}}, "simulated_growth": {"about": "Simulated every 25 °C. Growth is the metal's atoms a nm² in the last cycle, and counts from 0.15. It's unlimited, as in chemical vapour deposition, if it's over 30 or if a dose of the precursor by itself still deposits over a quarter as much after 200 to 1,900 s of it, on the shared steps, which lack any traps or routes that this cycle's add. That deposit may then still be changing, by tenfold or more. What one reactant deposits otherwise is named at about that share, and etching is a net loss of the metal. Such rates assume an endless supply of gas. Self-limited growth needn't be saturated, since the cycle may clear the residues that stop a reactant by itself. A window is where growth is self-limited, the metal's share of the deposit is within 9 at.% of the film's, the precursor doesn't go on depositing with its residues, and no foreign solid is named. One is named only if it's favoured at the end of every dose (in unlimited growth, of the precursor's), among the elements and the incomplete set of compounds, nearly all binary, that were calculated. The face also has to hold over one atom a nm² of each of its foreign elements, even if only in whole ligands, so a solid may be favoured within a window too. Of several, the one that gains most for each of its atoms is named, though another may be more stable. Where the cycles swing, and no solid passes that test in all of them, one that passes it in over half of them is named. All four functionals put every checked deposition from a halide, a carbonyl or RuO4 too far uphill, by about half of its enthalpy's mean size, so a lack of growth, or etching, may be false even where they agree.", "doubt": "MoOCl2 or SiO leaves as fast as its vapour pressure in the model allows at 550 to 650 °C in rev-vdW-DF2; 350 °C in r²SCAN+rVV10; 550 to 650 °C in optB88-vdW. That rate is an upper bound, and the pressure can be several powers of ten off, so any etching, onset or end of growth there is unsure. Near or below the simulated amounts of O*, DFT's layers rebuild the face or react, so their saturation is unsure, and a real face may go on reacting.", "rev-vdW-DF2": {"outcomes": {"50 to 525 °C": "no growth of Mo5Si3, with solid SiO2 favoured", "550 to 625 °C": "etching, with solid SiO2 favoured", "650 °C": "etching; a dose converts or removes nearly all of the main solid within reach, so the amounts may depend on that assumed depth"}, "°C": [100, 150, 200, 250, 300, 350, 400], "Mo in a cycle": [0, 0.0079, 0, 0, 0, 0, 0], "Si in a cycle": [0, 0, 0, 0, 0, 0, 0], "Mo from the precursor alone": [0, 0.0065, 0, 0, 0, 0, 0], "still_changing_in_the_last_cycle": "175 °C", "where_the_film_loses_almost_only_Si,_which_can't_last": "500 to 525 °C", "where_the_layer_swings_from_cycle_to_cycle_so_that_the_last_ones'_mean_is_given": "550 °C", "at_400_°C_where_the_cycles_give_no_growth": {"left_on_each_nm2": {"O*": 20}}}, "r²SCAN+rVV10": {"outcomes": {"50 to 650 °C": "no growth of Mo5Si3, with solid SiO2 favoured"}, "°C": [100, 150, 200, 250, 300, 350, 400], "Mo in a cycle": [0, 0.015, 0, 0, 0, 0, 0], "Si in a cycle": [0, 0, 0, 0, 0, 0, 0], "Mo from the precursor alone": [0, 0.0062, 0.018, 0, 0, 0, 0], "still_changing_in_the_last_cycle": "175 °C", "where_the_film_loses_almost_only_Si,_which_can't_last": "625 to 650 °C", "earlier_cycles_that_did_grow_where_the_last_doesn't,_if_ten_or_more": {"200 °C": 10}, "at_400_°C_where_the_cycles_give_no_growth": {"left_on_each_nm2": {"O*": 20}}}, "optB88-vdW": {"outcomes": {"50 to 550 °C": "no growth of Mo5Si3, with solid SiO2 favoured", "575 °C": "etching, with solid SiO2 favoured", "600 to 650 °C": "etching; a dose converts or removes nearly all of the main solid within reach, so the amounts may depend on that assumed depth"}, "°C": [100, 150, 200, 250, 300, 350, 400], "Mo in a cycle": [0, 0, 0, 0, 0, 0, 0], "Si in a cycle": [0, 0, 0, 0, 0, 0, 0], "Mo from the precursor alone": [0, 0, 0, 0, 0, 0, 0], "where_the_film_loses_almost_only_Si,_which_can't_last": "500 to 525 °C", "earlier_cycles_that_did_grow_where_the_last_doesn't,_if_ten_or_more": {"225 °C": 10}, "where_the_layer_swings_from_cycle_to_cycle_so_that_the_last_ones'_mean_is_given": "550 °C", "at_400_°C_where_the_cycles_give_no_growth": {"left_on_each_nm2": {"O*": 20, "SiO*": 0.065}}}, "RPBE": {"outcomes": {"50 to 500 °C": "no growth of Mo5Si3, with solid SiO2 favoured", "525 to 600 °C": "no growth of Mo5Si3", "625 to 650 °C": "etching"}, "°C": [100, 150, 200, 250, 300, 350, 400], "Mo in a cycle": [0, 0, 0, 0, 0, 0, -0.0062], "Si in a cycle": [0, 0, 0, 0, 0, 0, -0.01], "Mo from the precursor alone": [0, 0, 0, 0, 0, 0, 0], "still_changing_in_the_last_cycle": "450 °C", "at_400_°C_where_the_cycles_give_no_growth": {"left_on_each_nm2": {"O*": 9.5}}}, "rev-vdW-DF2, if every adsorbate crowds every other": {"50 to 600 °C": "no growth of Mo5Si3, with solid SiO2 favoured", "625 to 650 °C": "no growth of Mo5Si3"}, "rev-vdW-DF2, if a metal atom can join or leave the film with one halogen, as at a kink": {"50 to 525 °C": "no growth of Mo5Si3, with solid SiO2 favoured", "550 to 625 °C": "etching, with solid SiO2 favoured", "650 °C": "etching; a dose converts or removes nearly all of the main solid within reach, so the amounts may depend on that assumed depth"}}, "one_simulated_cycle": {"about": "Cycle 100 of rev-vdW-DF2's simulation at 400 °C, on each nm². Only the largest amounts are given.", "doses": [{"dose": "MoO2Cl2", "gases_given_off_less_taken_up": {}, "left_after_its_purge": {"O*": 20}, "change_in_solids": {}}, {"dose": "SiCl4", "gases_given_off_less_taken_up": {}, "left_after_its_purge": {"O*": 20}, "change_in_solids": {}}, {"dose": "H2", "gases_given_off_less_taken_up": {}, "left_after_its_purge": {"O*": 20}, "change_in_solids": {}}]}, "simulated_window_up_to_400_°C": {"rev-vdW-DF2": "none", "r²SCAN+rVV10": "none", "optB88-vdW": "none", "RPBE": "none", "agreement": "No functional has one.", "rev-vdW-DF2, if every adsorbate crowds every other": "none", "rev-vdW-DF2, if a metal atom can join or leave the film with one halogen, as at a kink": "none"}}